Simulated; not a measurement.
{"formula": "FeF3", "space_group": "R-3c", "property": "lattice thermal conductivity", "of": {"temperature_K": 600}, "method": {"name": "the phonons' Boltzmann equation with three-phonon, four-phonon and isotope scattering but none by spins, and wave-like tunnelling between branches, on forces from r²SCAN+U", "program": "The DFT code, phono3py 4.13 and FourPhonon 1.3, with our own scripts for the force constants", "known_error": "In our test of r²SCAN near 300 K on 7 crystals with such strongly damped phonons, it was typically a factor of 1.4 from the measured value, and mostly too low. None of those was a metal or a magnet, or held hydrogen."}, "notes": ["The conductivity is a mean over directions, for the perfect lattice as it is at 0 K, whether or not that survives to this temperature.", "The force constants were fitted to the forces in 108 randomly displaced supercells, with Born charges found by perturbation theory with PBEsol+U, on the crystal as relaxed in that, with a U of 3.5 eV on Fe.", "The forces are those of the antiferromagnetic state that was calculated, at 0 K. Heat that the spins carry is left out, and so is their scattering of phonons. That scattering would lower the lattice's part, above all where the spins are disordered. In our test at 300 K, MnF₂, MnO and MnTe, and NiO and Fe₂O₃ with a U, came out at 0.7 to 1.4 times their measured conductivities, but Cr₂O₃ at 3.4 times.", "The strongest bonds set the cubic forces' share, which says little of a loosely held atom.", "The carriers' medians are weighted by the heat that each mode carries, and that of the free path needn't be the product of the other two. These medians follow whichever modes still carry the heat, so more scattering can raise them.", "Branches are counted from the lowest at each wavevector.", "The phonons' mesh has 1,089 wavevectors, and a listed mode's share of the heat is that of all its equivalent wavevectors together. The modes nearest Γ also stand for the longer waves that the mesh misses, so their shares, and those of the lowest frequencies, depend on the mesh. The four-phonon rates are sampled at random, so the lifetime and share of a mode that is scattered mostly that way can be far off.", "Tunnelling between branches is in the conductivity, and is left out of the shares of the heat and of the medians.", "The grains' walls are taken to scatter every phonon. The values by axis within one grain have the bulk crystal's tunnelling.", "The heat capacity and the diffusivity too are the vibrations' alone.", "Wavevectors q are in the reciprocal axes of the conventional cell.", "The remaining notes are on the crystal's structure and ground state.", "In our tests on five chlorides and bromides, the gap in r²SCAN with a U was up to 1.5 eV too narrow. We have tested no fluoride, whose gap may be several eV too narrow.", "r²SCAN+U can choose the wrong magnetic order, or give one to a crystal that really has none."], "caution": "Some of these results are doubtful; see the notes after them.", "structure": {"cell": {"a": 5.142, "c": 13.426}, "sites": [["Fe", "6b", 0, 0, 0], ["F", "18e", 0.3973, 0, 0.25]], "relaxed_in": "r²SCAN+U (U = 2.5 eV on Fe)", "starting_structure": "a measured one from the Crystallography Open Database"}, "values": {"conductivity_W_per_m_K": 3.3, "conductivity_by_axis_W_per_m_K": {"a": 2.9, "b": 2.9, "c": 4.0}, "isotopically_pure_conductivity_W_per_m_K": 3.3, "conductivity_in_100_nm_grains_W_per_m_K": 3.0, "conductivity_by_axis_within_one_100_nm_grain_W_per_m_K": {"a": 2.7, "b": 2.7, "c": 3.6}, "frequency_below_which_heat_is_carried_in_100_nm_grains_cm-1": {"50%": 93, "90%": 342}, "percent_of_heat_by_the_lowest_three_branches_in_100_nm_grains": 65, "lattice_thermal_diffusivity_mm2_per_s": 1.1, "isochoric_heat_capacity_MJ_per_m3_K": 3.07, "heat_carriers": {"median_free_path_nm": 4.1, "median_speed_km_per_s": 3.0, "median_lifetime_ps": 1.5, "percent_of_heat_capacity_that_carries_half_the_heat": 3.6}, "frequency_below_which_heat_is_carried_cm-1": {"50%": 85, "90%": 335}, "percent_of_heat_by_frequency_cm-1": {"0 to 50": 25, "50 to 100": 35, "100 to 150": 12, "150 to 200": 6, "200 to 250": 5, "250 to 300": 4, "300 to 350": 5, "350 to 400": 5, "over 400": 3}, "percent_of_heat_by_branch": {"1": 29, "2": 25, "3": 14, "4": 2, "5": 2, "6": 2, "7 to 24": 26}, "modes_that_carry_the_most_heat": [{"branch": 2, "at": "q = (1/11, 0, 0)", "equivalent_wavevectors": 6, "frequency_cm-1": 24, "speed_km_per_s": 4.0, "lifetime_ps": 16, "percent_of_heat": 3.4}, {"branch": 2, "at": "q = (0, 1/11, 1/3)", "equivalent_wavevectors": 6, "frequency_cm-1": 33, "speed_km_per_s": 3.8, "lifetime_ps": 13, "percent_of_heat": 2.7}, {"branch": 1, "at": "q = (1/11, 0, 0)", "equivalent_wavevectors": 6, "frequency_cm-1": 20, "speed_km_per_s": 3.8, "lifetime_ps": 13, "percent_of_heat": 2.6}, {"branch": 3, "at": "q = (1/11, 0, 0)", "equivalent_wavevectors": 6, "frequency_cm-1": 32, "speed_km_per_s": 5.4, "lifetime_ps": 5.3, "percent_of_heat": 2.1}, {"branch": 2, "at": "q = (1/11, 1/11, 1/3)", "equivalent_wavevectors": 12, "frequency_cm-1": 46, "speed_km_per_s": 4.2, "lifetime_ps": 4.8, "percent_of_heat": 1.9}, {"branch": 1, "at": "q = (1/11, 1/11, 1/3)", "equivalent_wavevectors": 12, "frequency_cm-1": 37, "speed_km_per_s": 3.2, "lifetime_ps": 7.0, "percent_of_heat": 1.6}, {"branch": 3, "at": "q = (0, 0, 1/3)", "equivalent_wavevectors": 2, "frequency_cm-1": 43, "speed_km_per_s": 5.1, "lifetime_ps": 9.2, "percent_of_heat": 1.6}, {"branch": 1, "at": "q = (1/11, 0, 1/3)", "equivalent_wavevectors": 6, "frequency_cm-1": 25, "speed_km_per_s": 2.4, "lifetime_ps": 14, "percent_of_heat": 1.1}], "heat_capacity_weighted_anharmonic_linewidth_percent_of_frequency": 6.4, "cubic_forces_at_classical_thermal_displacements_percent_of_harmonic": 28, "four_phonon_percent_of_heat_carrying_phonons_scattering": 20, "tunnelling_percent_of_conductivity": 20}, "ground_state": {"method": "r²SCAN+U", "program": "dft", "energy_above_hull_meV_per_atom": 0, "magnetic_order": "antiferromagnetic"}, "notes_on_the_results": {"notes": ["The conductivity would be 22% higher without four-phonon scattering, and 2% lower in the relaxation-time approximation.", "Our own correction for the longest sound waves, which phono3py's mesh samples poorly, gives 6% of the conductivity.", "Tunnelling isn't calculated again for the mean values without four-phonon scattering, with one isotope of each element and in grains, but is held at 0.65 W/(m K).", "By the fitted force constants, the lowest optical mode at Γ is 110 cm⁻¹, with 100% of its kinetic energy on F; and the lowest mode of the waves that double the cell, at q = (0, 1/2, 1), is 71 cm⁻¹, moving the atoms mostly perpendicular to c, with 56% of its kinetic energy on Fe and 44% on F.", "At 600 K its phonons are strongly damped. Heat then also shifts their frequencies, which is left out, and can change the value by a third or more.", "A separate calculation of its harmonic spectrum, by frozen waves, found no imaginary mode at its own wavevectors."]}, "run_times": {"this_property": ["Drawing of randomly displaced supercells: 1 s on 4 vCPUs (AMD EPYC).", "r²SCAN+U single point, 78 runs (spin-polarised): from 7 s (24 atoms, 24 k-points) to 21 s (40 atoms, 16 k-points) on 16 vCPUs, summing to 16 min.", "r²SCAN+U single point, 34 runs (spin-polarised): from 9 s (24 atoms, 9 k-points) to 27 s (40 atoms, 6 k-points) on 4 vCPUs (AMD EPYC), summing to 10 min.", "PBEsol+U single point, 2 runs (8 atoms, spin-polarised): 6 s (108 k-points) and 7 s (7×7×7 k-mesh) on 4 vCPUs (AMD EPYC).", "PBEsol+U relaxation (8 atoms, 108 k-points, spin-polarised, 8 steps): 9 s on 4 vCPUs (AMD EPYC).", "PBEsol+U single point with band energies, 2 runs (8 atoms, 7×7×7 k-mesh, spin-polarised): 7 s (bands at 7 k-points) and 14 s (bands at 91 k-points) on 4 vCPUs (AMD EPYC).", "PBEsol+U DFPT permittivity and Born charges with their ground state (8 atoms, 108 k-points, spin-polarised): 38 s on 16 vCPUs (AMD EPYC).", "phono3py and FourPhonon, phonon Boltzmann transport with three-phonon scattering and randomly sampled four-phonon processes, after a fit of force constants to given forces (8 atoms, 1,089 three-phonon q-points): 3.0 min on 16 vCPUs (Intel Xeon).", "Together these used 6.1 vCPU-hours."]}}